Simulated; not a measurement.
{"formula": "Sn4SiTe6", "space_group": "Cc", "property": "effective masses", "method": {"name": "r²SCAN+rVV10 without spin–orbit coupling or phonons, as the bare bands' conductivity masses, averaged over each edge's carriers at 300 K", "program": "The DFT code and BoltzTraP2 26.3.1", "known_error": "In our tests against HSE06 with spin–orbit coupling, r²SCAN's mean masses were 8% off for the electrons of 12 semiconductors and 13% off for the holes of nine, which were mostly too light."}, "notes": ["A carrier's mass is the harmonic mean over directions.", "The distance to the next band is the least at one k-point, among the states within 0.1 eV of the edge.", "Spin–orbit coupling on its heavy atoms can change the masses markedly.", "Coordinates of k are in the reciprocal axes of the conventional cell.", "The remaining notes are on the crystal's structure and ground state.", "Without spin–orbit coupling, a narrow gap in r²SCAN+rVV10 of a compound of Sb, Te, Hg or Tl can be too wide as well as too narrow.", "With spin–orbit coupling a gap in r²SCAN+rVV10 is usually too narrow, so it needn't be nearer the real one than the gap without."], "caution": "The crystal's structure or ground state is in some doubt; see the notes after the results.", "structure": {"cell": {"a": 18.195, "b": 7.406, "c": 13.679, "beta": 120.86}, "sites": [["Sn", "4a", 0, 0.1056, 0], ["Sn", "4a", 0.0014, 0.3537, 0.2703], ["Sn", "4a", 0.179, 0.1315, 0.7968], ["Sn", "4a", 0.322, 0.287, 0.2002], ["Si", "4a", 0.2514, 0.2435, 0.5826], ["Te", "4a", 0.0212, 0.2454, 0.8137], ["Te", "4a", 0.0916, 0.2422, 0.5199], ["Te", "4a", 0.1445, 0.2491, 0.2073], ["Te", "4a", 0.2779, 0.5111, 0.4974], ["Te", "4a", 0.3149, 0.0116, 0.0304], ["Te", "4a", 0.343, 0.2648, 0.7957]], "relaxed_in": "r²SCAN+rVV10", "starting_structure": "a calculated one from the Alexandria database"}, "values": {"electron_mass_mₑ": 1.0, "electron_masses_by_direction_mₑ": {"at 2° from the normal to the ab plane": 0.74, "at 2° from a": 1.1, "along b": 1.5}, "electron_density_of_states_mass_mₑ": 2.4, "effective_density_of_conduction_states_at_300_K_per_cm3": 9.5e+19, "conduction_bottom_at": "near k = (0.56, 0, −0.22)", "distance_to_the_next_conduction_band_eV": 0.0, "hole_mass_mₑ": 0.32, "hole_masses_by_direction_mₑ": {"along a": 0.13, "normal to the ab plane": 1.1, "along b": 1.3}, "hole_density_of_states_mass_mₑ": 0.86, "effective_density_of_valence_states_at_300_K_per_cm3": 2e+19, "valence_top_at": "near k = (0.56, 0, −0.22)", "distance_to_the_next_valence_band_eV": 0.01}, "ground_state": {"method": "r²SCAN+rVV10", "program": "dft", "energy_above_hull_meV_per_atom": 125, "magnetic_order": "none"}, "notes_on_the_results": {"notes": ["The remaining notes are on the crystal's structure and ground state.", "The crystal's relaxation moved far from the starting structure.", "The ground state's band edges weren't searched for again with spin–orbit coupling, so its gap with that may be too wide."]}, "run_times": {"this_property": ["r²SCAN+rVV10 single point with band energies, 7 runs (22 atoms, 30 k-points): from 23 s (bands at 2 k-points) to 7.7 min (bands at 320 k-points) on 16 vCPUs (Intel Xeon), summing to 25 min.", "BoltzTraP2, band interpolation and Boltzmann transport (22 atoms, 6 bands, 684 irreducible k-points): 10 s on 4 vCPUs (AMD EPYC).", "Together these used 6.6 vCPU-hours."]}}